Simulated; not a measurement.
{"formula": "V2Rh3Pd", "space_group": "Cmmm", "property": "relaxed structure and formation energy", "method": {"name": "r²SCAN", "program": "dft", "known_error": "On magnetic metals in our tests, it missed measured formation enthalpies by 0.08 eV per atom and volumes by 2% on average. Its competing phases and elements may have used any of our builds. Put on one zero, their energies agreed within 0.13 meV per atom in nine of ten, but about one magnetic run in fifty ended in another state."}, "notes": ["A learned potential took the relaxation's first steps, and DFT finished it. No distortion of lower symmetry was looked for, except any that an order of spins or orbitals brings, so the crystal may be unstable against one.", "The hull is built from a list of measured and predicted phases of these elements, in the same method. Most of those were relaxed by a learned potential and then loosely by DFT, which in a few left the potential's cell as it was.", "In our tests the cohesive energies of 22 transition metals missed by 0.4 eV per atom on average, and a compound carries its elements' errors in proportion.", "The states at the Fermi level are averaged over about 0.1 eV.", "A label such as Rh1 counts that element's sites, in the structure's order.", "The formation energy is relative to bcc V, fcc Rh and fcc Pd (ferromagnetic in r²SCAN, unlike the real metal; the moments lower that metal by about 10 meV per Pd atom).", "Our list of phases has no other structure of this formula, so none was compared.", "r²SCAN can give a metal moments that are too large, or that the real one lacks, and can choose the wrong order."], "caution": "Some of these results are doubtful; see the notes after them.", "structure": {"cell": {"a": 3.878, "b": 11.542, "c": 3.67}, "sites": [["V", "4i", 0, 0.335, 0], ["Rh", "2c", 0.5, 0, 0.5], ["Rh", "4j", 0, 0.1698, 0.5], ["Pd", "2a", 0, 0, 0]], "relaxed_in": "r²SCAN", "before_relaxation": {"source": "a calculated one from the Alexandria database", "space_group": "Cmmm", "cell": {"a": 3.916, "b": 11.634, "c": 3.694}, "sites": [["V", "4i", 0, 0.336, 0], ["Rh", "2c", 0.5, 0, 0.5], ["Rh", "4j", 0, 0.1702, 0.5], ["Pd", "2a", 0, 0, 0]]}}, "values": {"formation_energy_eV_per_atom": -0.365, "energy_above_hull_meV_per_atom": 36, "cohesive_energy_eV_per_atom": 5.33, "band_gap_eV": 0.0, "states_at_fermi_level_per_eV_per_atom": 0.68, "unenhanced_sommerfeld_coefficient_mJ_per_K2_per_mol_of_atoms": 1.6, "density_g_per_cm3": 10.45, "volume_Å3_per_atom": 13.69, "magnetic_order": "ferromagnetic", "kind_of_order_is_decided_in_this_method": false, "net_moment_μB_per_formula_unit": 1.56, "dimensions_of_bonding": 3, "is_polar": false, "nearest_neighbours_Å": {"V–Rh": 2.64, "Rh–Pd": 2.67}, "neighbours": {"V": "8 Rh (2 at 2.64, 2 at 2.65 and 4 at 2.67 Å), 2 Pd at 2.72 Å and 2 V at 2.76 Å [cuboctahedron]", "Rh1": "4 V at 2.64 Å, 4 Pd at 2.67 Å and 4 Rh at 2.76 Å [cuboctahedron]", "Rh2": "6 V (2 at 2.65 and 4 at 2.67 Å), 4 Rh (2 at 2.68 and 2 at 2.76 Å) and 2 Pd at 2.68 Å [cuboctahedron]", "Pd": "8 Rh (4 at 2.67 and 4 at 2.68 Å) and 4 V at 2.72 Å [cuboctahedron]"}, "shortest_distances_of_other_pairs_Å": {"Pd–Pd": 3.67}, "lowest_mixture_of_other_formulas": [{"formula": "VRh3", "space_group": "P6_3/mmc", "share_of_atoms": 0.5, "formation_energy_eV_per_atom": -0.424, "structure_is_from": "the Materials Project"}, {"formula": "VPd2", "space_group": "Immm", "share_of_atoms": 0.25, "formation_energy_eV_per_atom": -0.314, "structure_is_from": "the Materials Project"}, {"formula": "VRh", "space_group": "Cmmm", "share_of_atoms": 0.25, "formation_energy_eV_per_atom": -0.442, "structure_is_from": "the Materials Project"}], "energy_above_that_mixture_meV_per_atom": 36}, "notes_on_the_results": {"notes": ["The VRh₃ in the mixture lies 9 meV per atom below a measured form, which is in space group Pm-3m (COD 1523066).", "The magnetic order is undecided, since the lowest states are too close to rank with confidence."]}, "run_times": {"relaxation_and_ground_state": ["The learned potential PET-OMat, first guess at the structure, which DFT may not use (6 atoms): 12 s on 4 vCPUs (AMD EPYC).", "r²SCAN single point, 13 runs: from 9 s (6 atoms, 96 k-points, spin-polarised) to 34 s (6 atoms, 1,080 k-points, spin-polarised) on 4 vCPUs (AMD EPYC), summing to 4.6 min.", "r²SCAN single point, 5 runs (12 atoms, spin-polarised): from 13 s (200 k-points, light settings) to 33 s (540 k-points) on 16 vCPUs, summing to 96 s.", "r²SCAN relaxation, 2 runs (spin-polarised, 5 steps): 11 s (6 atoms, 480 k-points) and 20 s (12 atoms, 288 k-points) on 16 vCPUs.", "r²SCAN single point (12 atoms, 216 k-points, spin-polarised, light settings): 1.7 min on 4 vCPUs (AMD EPYC).", "r²SCAN single point with band energies (6 atoms, 1,080 k-points, bands at 415 k-points, spin-polarised): 20 s on 16 vCPUs (Intel Xeon).", "Together these used 65 vCPU-minutes."]}}